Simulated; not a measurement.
{"formula": "Ir4Ge5", "space_group": "P2_1/m", "property": "orbital make-up of the electronic states", "method": {"name": "r²SCAN, with Löwdin's projections of the states", "program": "our DFT code", "known_error": "In our tests on 61 crystals, our DFT code and VASP agreed within 0.05 eV on a centre and 1 point on a share nine times in ten, but another choice of orbitals often changes a share by 10 to 60% of itself, and typically moves a centre by 0.1 eV, or by 0.3 for an early metal's d and 0.7 for a metal's p."}, "notes": ["Our DFT code projects the states on free atoms' orbitals, made orthogonal by Löwdin's method, and our own script averages over energy, so counts and shares are approximate.", "A shell's centre is the mean energy of the middle 80% of its filled states, over all its element's atoms, and its marks are the means around their 10% and 90% points. Its count includes its share of the bonds, so a formally empty shell has one too.", "Energies are from the Fermi level, and states are counted down to −12 eV, or −17 for Ge 4s and Ge 4p. A shell may have gaps between its marks, so its centre is a mean and needn't be a level. Weight in a distant band can pull a mark far out, and the centre too.", "Densities of states are of both spins, and are converged to about 5%, except beside narrow peaks and in dips. Those at the Fermi level are averaged over about 0.1 eV, so beside a steep edge they take in its tail.", "The rest of the states lies in shells that aren't named, such as most elements' outer s, or in no orbital, as between the atoms. Most metals' empty p shells aren't projected on, so their neighbours' counts and shares take in part of that weight.", "These states are calculated without spin–orbit coupling, which would split Ir 5d."], "caution": "The crystal's structure or ground state is in some doubt; see the notes after the results.", "values": {"filled_shells": {"Ir 5d": {"electrons_per_atom": 8.1, "centre_eV": -3.17, "lower_mark_eV": -6.0, "upper_mark_eV": -1.1}, "Ge 4s": {"electrons_per_atom": 1.4, "centre_eV": -9.46, "lower_mark_eV": -12.1, "upper_mark_eV": -3.9}, "Ge 4p": {"electrons_per_atom": 2.6, "centre_eV": -4.52, "lower_mark_eV": -8.9, "upper_mark_eV": -1.3}}, "states_at_the_fermi_level_per_eV_per_atom": 0.16, "mean_states_per_eV_per_atom_in_ranges_from_the_fermi_level": {"−1.5 to 0 eV": 0.56, "−0.3 to 0 eV": 0.23, "0 to 0.3 eV": 0.14, "0 to 1.5 eV": 0.23}, "shares_at_the_fermi_level_percent": {"Ir 5d": 53, "Ge 4p": 33, "Ge 4s": 8, "the rest": 6}, "states_at_the_fermi_level_per_eV_per_atom_of_its_element": {"Ir 5d": 0.19, "Ge 4s": 0.022, "Ge 4p": 0.096}}, "structure": {"cell": {"a": 6.077, "b": 3.755, "c": 12.753, "beta": 100.44}, "sites": [["Ir", "2e", 0.1066, 0.25, 0.2743], ["Ir", "2e", 0.214, 0.25, 0.05], ["Ir", "2e", 0.2852, 0.25, 0.7298], ["Ir", "2e", 0.2989, 0.25, 0.5017], ["Ge", "2e", 0.0204, 0.25, 0.8592], ["Ge", "2e", 0.4723, 0.25, 0.2271], ["Ge", "2e", 0.4966, 0.25, 0.9221], ["Ge", "2e", 0.6504, 0.25, 0.6307], ["Ge", "2e", 0.8849, 0.25, 0.4199]], "relaxed_in": "r²SCAN", "starting_structure": "a guess, made by putting other elements into another crystal's structure, and relaxing or resizing it with learned potentials"}, "ground_state": {"method": "r²SCAN", "program": "our DFT code", "energy_above_hull_meV_per_atom": 53, "magnetic_order": "none"}, "notes_on_the_results": {"notes": ["Within 1.5 eV of the Fermi level the density of states, per eV and atom and averaged over about 0.1 eV, is highest (0.92) at −1.45 eV. Within 1.5 eV of the Fermi level it is lowest (0.13) at +0.40 eV.", "The remaining notes are on the crystal's structure and ground state.", "The crystal lies 53 meV per atom above another structure of this formula, one from the Materials Project in space group P-4c2."]}, "run_times": {"this_property": ["Our DFT code, r²SCAN single point with density of states (18 atoms, 180 k-points, 1,188-point k-mesh for the density of states): 1.7 min on 16 vCPUs (AMD EPYC)."]}}